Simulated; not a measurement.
{"material": "amorphous SiO₂/largely crystalline HfO₂ with an oxide layer of 50% Pm and 50% Sm, at 10.9×10¹⁴ cations/cm²", "family": "thinner and thicker dipole layers between amorphous silica and largely crystalline hafnia", "design": {"dopant": "Pm", "codopant": "Sm", "share": 50, "cations": 12}, "added_cations_1e14_per_cm2": {"Pm": 5.44, "Sm": 5.44}, "method": "Learned potentials made this structure. NEP89 quenched the two films, and PET-MAD relaxed them, and then, with every mass set to 25 u, melted the middle of the stack at 5000 K, held it at 3200 K for 4.5 ps, cooled it to 1400 K in 9 ps and then to 100 K, and relaxed it. r²SCAN in our DFT code at 500 eV (PAW, Γ point, dipole correction) then relaxed it for up to 12 steps, towards 0.12 eV/Å. Atoms tagged 0 stayed where the potentials put them, and those tagged 2 moved as one body. The undoped stacks' and crystalline oxides' values were calculated beforehand in our DFT code, with the same PAW files. A threshold shift is the vacuum step of a blank, which is the same stack with a layer of HfO₂, less this stack's. The learned potential is poor for open 4f shells, so it melted La in place of Pm, and only the DFT relaxation tells the two apart. There Pm is trivalent, with its 4f electrons held in the core, so their levels are left out of the gap. The learned potential is poor for open 4f shells, so it melted Y in place of Sm, and only the DFT relaxation tells the two apart. There Sm is trivalent, with its 4f electrons held in the core, so their levels are left out of the gap. The blank's layer has as many cations as this one. What HSE06 adds to the blank is taken from a blank with eight. No cell was tested for whether bonds still join the silica to the hafnia.", "check_against_measurements": "At this dose the method failed its check. With La, Al and Y, mean shifts from the blank were 0.37 V off, where predicting no shift gives 0.29, though the three came out in the measured order. From the stack with no layer, which wasn't the check's zero, they were 0.20 V off. The measured values were interpolated or scaled from other doses, and the other elements and quantities are unchecked at this one. No measured shift was compared for Pm. No measured shift was compared for Sm.", "limits": "There is no silicon channel, gate metal or fixed charge, and the layer was put at the interface by hand. The potentials have no explicit long-range electrostatics. PET-MAD's energies favour large dipoles more than r²SCAN's do, so it probably exaggerates differences between layers. The slab's free faces can set its gap. The melt's height is fixed by an assumed volume for each oxide, which the added thickness mostly repeats.", "note": "This is one small glass. Its step scatters from glass to glass by 0.6 to 1.2 V, depending on the layer, so only the mean of many is a prediction. A state's shares are as our DFT code divides it among the atoms, and another division would give other shares.", "caution": "Some of these results are doubtful; see the notes after them.", "zero_of_the_shifts": "The blank only adds HfO₂ to HfO₂, which should shift nothing, yet its vacuum step lies 0.41 ± 0.05 V from that of the stack with no layer, for an unknown cause. So the zero of these shifts is unsure by about that much, and those from the blank were mostly more negative than the measured ones.", "threshold_shift_of_all_cells_V": {"mean": -0.766, "standard_error": 0.071, "cells": 128, "mean_from_the_stack_with_no_layer": -0.356}, "r2SCAN": {"vacuum_step_hafnia_less_silica_eV": -2.475, "slab_gap_eV": 3.348, "highest_filled_state_shares": {"Si": 0.01, "O": 0.94, "Hf": 0.0, "Pm": 0.03, "Sm": 0.02}, "lowest_empty_state_shares": {"Si": 0.0, "O": 0.4, "Hf": 0.6, "Pm": 0.0, "Sm": 0.0}, "threshold_shift_V": 0.818, "largest_force_left_eV_per_angstrom": 0.505, "dopants": {"Pm": {"effective_coordination_number": 4.98, "oxygen_bond_angstrom": 2.356, "share_of_its_oxygens_on_Si": 0.3, "share_of_its_oxygens_on_Hf": 0.48}, "Sm": {"effective_coordination_number": 5.47, "oxygen_bond_angstrom": 2.343, "share_of_its_oxygens_on_Si": 0.34, "share_of_its_oxygens_on_Hf": 0.48}}, "Si_O_Si_bridges": 42, "oxygens_on_one_Si": 12, "O_O_bonds": 0}, "structure_from_the_learned_potentials": {"cell_angstrom": [10.5, 10.5, 31.0], "elements": "Si O Si Si Si O O O O Si O O Si O O O O O Si O O Si O O Si Si O Si O Si O O O O Si O O Si O Si O O O Si Si O Si Si Si O Si O O O Si O O O O O O O O Si O O O O O Si O O Hf O Hf O O O O O O Hf O O O Hf Hf O Hf O O Hf Hf Hf O O Hf O Hf O O Hf Hf Hf O Hf O O O Hf O O Hf Hf Hf O O O O O O Hf O O Hf O O O O O O O O O O Hf O O Hf Hf O O O O Pm Sm Sm O O O O Sm Pm O O O Pm Pm Pm Sm O O O O O O Sm Pm O O O O Sm O", "tags": "000010011100010000011100110110011101101110000110110000111001101111001000221212122212212122222111211121122122221122122121122111222221111112111111111111111111111111111111111111", "positions_angstrom": [[8.664, 9.329, 6.354], [10.185, 8.838, 6.293], [7.684, 6.596, 6.207], [7.259, 2.282, 8.632], [8.243, 8.599, 11.631], [2.057, 10.131, 6.275], [5.978, 1.662, 7.839], [2.485, 5.382, 11.602], [1.996, 8.687, 13.093], [2.779, 2.383, 9.189], [9.453, 3.037, 5.36], [3.985, 9.291, 7.75], [4.941, 5.082, 6.38], [6.239, 1.201, 15.233], [10.035, 4.465, 7.609], [1.264, 8.725, 8.338], [8.048, 9.364, 7.874], [1.68, 3.224, 8.406], [7.469, 8.053, 8.673], [6.197, 0.573, 11.976], [3.267, 7.671, 9.63], [1.784, 10.082, 12.31], [6.226, 5.941, 5.864], [8.746, 0.332, 5.743], [5.245, 4.329, 9.294], [3.998, 4.974, 12.005], [8.416, 2.32, 7.517], [7.7, 1.045, 11.478], [4.193, 3.118, 9.336], [5.539, 1.998, 6.293], [4.389, 0.881, 6.023], [4.504, 5.894, 13.201], [0.885, 7.295, 10.663], [7.664, 1.434, 9.911], [3.386, 0.126, 7.064], [2.187, 2.249, 10.679], [0.438, 4.868, 10.039], [2.026, 5.938, 6.227], [8.275, 2.161, 12.448], [5.505, 9.593, 11.853], [6.758, 3.755, 9.155], [6.88, 1.986, 5.37], [7.811, 8.13, 5.605], [4.512, 8.522, 9.051], [0.859, 4.606, 8.523], [1.28, 2.853, 13.161], [2.495, 2.341, 12.258], [1.22, 8.806, 6.717], [0.913, 5.785, 11.292], [6.573, 4.147, 14.788], [9.922, 4.499, 5.98], [8.8, 5.603, 5.584], [1.813, 5.718, 7.828], [5.887, 7.891, 8.532], [8.124, 7.273, 17.073], [3.833, 3.348, 12.544], [6.691, 8.485, 12.147], [4.932, 5.23, 7.983], [3.539, 5.602, 5.761], [1.808, 9.724, 10.708], [2.863, 0.794, 12.623], [0.9, 5.006, 5.464], [4.925, 9.455, 10.346], [1.773, 8.347, 9.827], [8.153, 7.969, 10.13], [8.593, 10.177, 11.522], [4.967, 3.49, 6.069], [1.839, 7.519, 5.974], [0.091, 5.524, 12.627], [8.409, 1.913, 5.946], [7.998, 6.759, 7.821], [3.024, 1.074, 8.307], [6.277, 5.237, 24.114], [7.388, 3.487, 23.824], [2.929, 10.205, 16.765], [10.11, 10.484, 23.626], [5.905, 3.746, 19.705], [7.719, 1.738, 25.638], [0.618, 10.479, 19.946], [4.91, 1.734, 25.59], [10.109, 3.48, 23.622], [3.612, 10.484, 25.213], [8.367, 6.79, 20.447], [2.14, 10.483, 23.821], [7.39, 10.489, 23.825], [1.916, 8.811, 20.153], [1.025, 1.734, 24.103], [5.812, 8.722, 21.918], [1.027, 8.734, 24.106], [2.468, 8.735, 25.636], [2.467, 1.737, 25.629], [8.864, 3.484, 25.211], [1.026, 5.233, 24.104], [9.925, 3.304, 21.514], [8.793, 1.991, 17.757], [1.17, 4.848, 17.794], [6.277, 8.738, 24.112], [3.005, 3.224, 19.057], [9.992, 7.138, 21.505], [3.621, 5.055, 21.338], [4.861, 10.487, 23.63], [4.819, 6.819, 21.53], [2.36, 2.962, 17.093], [8.864, 10.486, 25.213], [7.721, 5.235, 25.64], [2.047, 1.637, 20.094], [10.162, 1.735, 25.583], [4.911, 5.236, 25.589], [2.139, 6.984, 23.822], [6.274, 1.737, 24.113], [0.661, 7.123, 19.791], [1.263, 9.667, 15.942], [3.613, 6.983, 25.214], [3.61, 3.484, 25.213], [9.794, 10.493, 21.473], [10.107, 6.983, 23.622], [4.91, 8.734, 25.586], [1.61, 6.827, 14.948], [2.468, 5.234, 25.635], [5.878, 6.985, 19.838], [6.059, 1.771, 21.952], [8.866, 6.985, 25.214], [7.72, 8.741, 25.64], [0.798, 1.67, 21.971], [4.89, 3.527, 21.449], [0.644, 3.187, 19.971], [4.859, 6.985, 23.629], [10.162, 5.232, 25.579], [4.859, 3.484, 23.631], [2.14, 3.486, 23.818], [10.162, 8.73, 25.582], [4.65, 9.316, 13.167], [0.752, 8.758, 21.96], [3.182, 10.321, 20.475], [3.594, 1.995, 21.416], [7.274, 8.713, 20.124], [8.61, 4.023, 20.118], [7.389, 6.988, 23.83], [4.842, 0.171, 21.51], [7.173, 5.366, 19.688], [3.145, 7.514, 20.895], [5.978, 10.343, 19.907], [6.188, 5.216, 21.946], [0.418, 5.244, 21.845], [9.713, 1.694, 14.147], [0.014, 8.671, 14.283], [3.56, 7.669, 14.134], [8.73, 1.696, 21.496], [5.03, 5.071, 10.732], [9.588, 4.755, 15.273], [9.692, 7.743, 16.818], [4.925, 2.856, 14.788], [6.48, 9.678, 15.022], [8.62, 10.231, 19.658], [0.38, 0.038, 12.991], [0.589, 2.697, 16.131], [7.858, 5.565, 13.949], [7.355, 1.782, 19.546], [1.32, 7.074, 17.167], [9.626, 3.967, 17.318], [3.095, 4.106, 15.613], [9.066, 10.227, 15.228], [3.603, 1.55, 16.228], [7.505, 8.399, 18.073], [7.416, 7.259, 15.617], [2.464, 8.799, 18.234], [1.87, 5.037, 19.998], [9.961, 0.023, 17.555], [8.028, 5.756, 17.826], [9.079, 7.878, 12.778], [1.838, 1.073, 18.064], [4.204, 8.926, 15.876], [1.133, 4.676, 14.448], [8.667, 8.818, 21.74]]}, "structure_after_r2SCAN": {"cell_angstrom": [10.5, 10.5, 31.0], "elements": "Si O Si Si Si O O O O Si O O Si O O O O O Si O O Si O O Si Si O Si O Si O O O O Si O O Si O Si O O O Si Si O Si Si Si O Si O O O Si O O O O O O O O Si O O O O O Si O O Hf O Hf O O O O O O Hf O O O Hf Hf O Hf O O Hf Hf Hf O O Hf O Hf O O Hf Hf Hf O Hf O O O Hf O O Hf Hf Hf O O O O O O Hf O O Hf O O O O O O O O O O Hf O O Hf Hf O O O O Pm Sm Sm O O O O Sm Pm O O O Pm Pm Pm Sm O O O O O O Sm Pm O O O O Sm O", "tags": "000010011100010000011100110110011101101110000110110000111001101111001000221212122212212122222111211121122122221122122121122111222221111112111111111111111111111111111111111111", "positions_angstrom": [[8.664, 9.329, 6.354], [10.185, 8.838, 6.293], [7.684, 6.596, 6.207], [7.259, 2.282, 8.632], [8.279, 8.564, 11.622], [2.057, 10.131, 6.275], [5.978, 1.662, 7.839], [2.556, 5.261, 11.333], [2.181, 8.595, 12.913], [2.771, 2.375, 9.174], [9.453, 3.037, 5.36], [3.985, 9.291, 7.75], [4.941, 5.082, 6.38], [7.308, 0.908, 14.655], [10.035, 4.465, 7.609], [1.264, 8.725, 8.338], [8.048, 9.364, 7.874], [1.68, 3.224, 8.406], [7.469, 8.053, 8.673], [6.322, 0.769, 11.825], [3.275, 7.692, 9.657], [1.792, 10.024, 12.268], [6.226, 5.941, 5.864], [8.746, 0.332, 5.743], [5.255, 4.312, 9.273], [4.022, 4.861, 11.893], [8.416, 2.32, 7.517], [7.917, 1.058, 11.39], [4.176, 3.124, 9.354], [5.539, 1.998, 6.293], [4.389, 0.881, 6.023], [4.404, 5.753, 13.139], [0.903, 7.274, 10.649], [7.804, 1.398, 9.824], [3.386, 0.126, 7.064], [2.115, 2.155, 10.612], [0.363, 4.87, 10.026], [2.026, 5.938, 6.227], [8.627, 2.138, 12.286], [5.588, 9.797, 11.854], [6.766, 3.735, 9.163], [6.88, 1.986, 5.37], [7.811, 8.13, 5.605], [4.512, 8.522, 9.051], [0.859, 4.606, 8.523], [1.232, 2.693, 13.073], [2.459, 2.24, 12.167], [1.22, 8.806, 6.717], [0.991, 5.753, 11.241], [6.984, 3.944, 14.129], [9.922, 4.499, 5.98], [8.8, 5.603, 5.584], [1.813, 5.718, 7.828], [5.887, 7.891, 8.532], [8.787, 7.018, 16.904], [3.806, 3.244, 12.394], [6.757, 8.66, 12.247], [4.932, 5.23, 7.983], [3.539, 5.602, 5.761], [1.746, 9.746, 10.657], [2.888, 0.723, 12.55], [0.9, 5.006, 5.464], [4.987, 9.454, 10.376], [1.77, 8.351, 9.82], [8.076, 7.919, 10.154], [8.684, 10.114, 11.466], [4.967, 3.49, 6.069], [1.839, 7.519, 5.974], [0.321, 5.541, 12.68], [8.409, 1.913, 5.946], [7.998, 6.759, 7.821], [3.024, 1.074, 8.307], [6.977, 4.905, 23.829], [8.089, 3.155, 23.538], [3.687, 9.909, 16.618], [10.81, 10.153, 23.341], [6.652, 3.341, 19.413], [8.419, 1.406, 25.352], [1.346, 10.129, 19.684], [5.61, 1.402, 25.304], [10.809, 3.148, 23.336], [4.313, 10.152, 24.927], [9.019, 6.463, 20.2], [2.84, 10.152, 23.535], [8.09, 10.157, 23.539], [2.638, 8.465, 19.919], [1.725, 1.402, 23.818], [6.498, 8.382, 21.629], [1.727, 8.402, 23.82], [3.168, 8.403, 25.35], [3.168, 1.405, 25.343], [9.565, 3.152, 24.925], [1.727, 4.901, 23.818], [10.652, 2.988, 21.196], [9.393, 1.652, 17.547], [2.076, 4.678, 17.497], [6.978, 8.406, 23.827], [3.82, 2.91, 18.982], [10.648, 6.82, 21.227], [4.351, 4.7, 21.258], [5.561, 10.155, 23.344], [5.507, 6.46, 21.253], [3.196, 2.623, 16.906], [9.564, 10.155, 24.927], [8.421, 4.903, 25.354], [2.78, 1.308, 19.895], [10.862, 1.403, 25.297], [5.611, 4.904, 25.303], [2.839, 6.652, 23.536], [6.974, 1.406, 23.828], [1.28, 6.856, 19.522], [2.013, 9.307, 15.803], [4.313, 6.651, 24.928], [4.311, 3.152, 24.927], [10.498, 10.145, 21.18], [10.808, 6.651, 23.337], [5.611, 8.402, 25.3], [2.001, 6.619, 14.857], [3.168, 4.902, 25.349], [6.535, 6.624, 19.563], [6.788, 1.465, 21.67], [9.567, 6.653, 24.928], [8.421, 8.409, 25.354], [1.514, 1.368, 21.686], [5.562, 3.154, 21.11], [1.328, 2.837, 19.609], [5.56, 6.653, 23.344], [10.863, 4.9, 25.293], [5.56, 3.153, 23.345], [2.84, 3.154, 23.532], [10.863, 8.398, 25.296], [4.819, 9.653, 13.241], [1.458, 8.417, 21.702], [3.884, 9.932, 20.339], [4.314, 1.601, 21.241], [7.939, 8.402, 19.832], [9.33, 3.699, 19.813], [8.089, 6.656, 23.544], [5.576, -0.154, 21.254], [7.826, 5.028, 19.44], [3.803, 6.998, 20.49], [6.696, 10.072, 19.637], [6.905, 4.877, 21.628], [1.098, 4.916, 21.569], [9.641, 1.533, 14.199], [0.27, 8.357, 14.256], [3.865, 7.7, 13.99], [9.465, 1.368, 21.204], [5.131, 5.051, 10.712], [10.023, 4.102, 15.171], [10.345, 7.531, 16.842], [5.607, 2.361, 14.189], [7.122, 9.303, 14.88], [9.338, 9.882, 19.368], [0.426, -0.112, 13.058], [1.361, 2.336, 16.173], [8.591, 5.275, 13.797], [8.096, 1.437, 19.372], [1.942, 6.901, 17.033], [10.405, 3.627, 17.396], [3.774, 3.626, 15.328], [9.565, 9.939, 15.399], [4.467, 1.188, 16.103], [8.005, 8.087, 17.818], [8.291, 7.048, 15.36], [3.257, 8.433, 18.04], [2.667, 4.824, 19.768], [10.726, -0.18, 17.339], [8.651, 5.499, 17.601], [9.051, 7.747, 12.75], [2.672, 0.729, 17.92], [5.057, 8.7, 15.781], [1.72, 4.353, 14.47], [9.36, 8.5, 21.47]]}, "notes_on_the_results": {"known_limit": "Where our DFT code holds a lanthanide's 4f shell in the core, it uses pslibrary's PAW files with an added f projector. That projector was set by agreement with VASP, so a repeat in VASP isn't wholly independent. "}, "run_times": ["melt and quench of 2 cells with the learned potential PET-MAD, 64 runs (174 atoms): 3,325 to 5,804 s each on 4 vCPUs (AMD EPYC, Intel Xeon).", "r²SCAN relaxation in our DFT code, 128 runs (174 atoms): 193 to 1,130 s each on 16 vCPUs (AMD EPYC, Intel Xeon).", "HSE06 single point in our DFT code, 4 runs (174 atoms): 570 to 1,102 s each on 16 vCPUs (AMD EPYC, Intel Xeon)."]}